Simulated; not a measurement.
{"formula": "ScFeCo2C", "space_group": "P4/mmm", "property": "altermagnetism and spin splitting", "method": {"name": "r²SCAN", "program": "dft", "known_error": "Its classing of a given order agreed with a second analysis for all 137 antiferromagnets in our tests, so it is as sure as the calculated order and structure."}, "notes": ["The remaining notes are on the crystal's structure and ground state.", "r²SCAN puts the magnetic metals Cr, Fe and Co too low in energy beside many of their compounds, so one that has been made can seem unstable, most of all where that element is among its competing phases.", "r²SCAN can give a metal moments that are too large, or that the real one lacks, and can choose the wrong order."], "caution": "The crystal's structure or ground state is in some doubt; see the notes after the results.", "structure": {"cell": {"a": 3.835, "c": 3.831}, "sites": [["Sc", "1a", 0, 0, 0], ["Fe", "1c", 0.5, 0.5, 0], ["Co", "2e", 0, 0.5, 0.5], ["C", "1d", 0.5, 0.5, 0.5]], "relaxed_in": "r²SCAN", "starting_structure": "a calculated one from the Alexandria database"}, "values": {"is_altermagnet": false, "largest_spin_moment_within_a_sphere_μB": 1.65}, "ground_state": {"method": "r²SCAN", "program": "dft", "energy_above_hull_meV_per_atom": 224, "magnetic_order": "antiferromagnetic"}, "notes_on_the_results": {"notes": ["In the calculated order, spins are opposed in half of the Co–Fe pairs at 2.71 Å and in none of the Co–Co pairs at 2.71 Å. The real crystal's pattern can be another.", "It isn't an altermagnet, since a translation takes one spin's atoms to the other's, which makes the two spins' bands the same at every k-point. None of the orders that were searched is one.", "The remaining notes are on the crystal's structure and ground state.", "In its magnetic order, a distortion shifts atoms by up to 0.03 Å, which is averaged out in the structure that is given."]}}